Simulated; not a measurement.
{"formula": "K3InBi2", "space_group": "Ibam", "property": "refractive index and optical absorption", "method": {"name": "r²SCAN with spin–orbit coupling, by independent particles, with the shift that would give HSE06's gap without the coupling, and without excitons, local fields or phonons", "program": "dft", "known_error": "In our tests it missed 15 measured gaps of compounds of Tl, Pb or Bi by 0.4 eV on average, mostly too low, and eight refractive indices were 4% too high."}, "notes": ["Each transition is smeared by 0.1 eV, which limits how well an onset is placed.", "The remaining notes are on the crystal's structure and ground state.", "The ground state's two gaps alone don't show whether spin–orbit coupling has inverted the bands.", "Without spin–orbit coupling, the gap in r²SCAN+rVV10 of a compound of Pb, Bi or Po can be far wider than the real one, as it is in PbTe and Bi₂Te₃.", "With spin–orbit coupling a gap in r²SCAN+rVV10 is usually too narrow, unless the bands are inverted, so it needn't be nearer the real one than the gap without."], "caution": "Some of these results are doubtful; see the notes after them.", "structure": {"cell": {"a": 8.377, "b": 15.568, "c": 7.525}, "sites": [["K", "4a", 0, 0, 0.25], ["K", "8j", 0.2019, 0.3268, 0], ["In", "4b", 0.5, 0, 0.25], ["Bi", "8j", 0.2005, 0.6036, 0]], "relaxed_in": "r²SCAN+rVV10", "starting_structure": "a calculated one from the Open Quantum Materials Database"}, "values": {"refractive_index_at_long_wavelengths": 3.65, "electronic_permittivity": 13.3, "refractive_index_at_589_nm": 2.95, "refractive_index_at_589_nm_by_polarisation": {"along a": 2.8, "along b": 2.76, "along c": 3.27}, "birefringence_at_long_wavelengths": 0.426, "birefringence_at_589_nm": 0.507, "abbe_number": null, "onset_of_direct_absorption_at_1_per_μm_eV": 0.27, "onset_above_band_gap_eV": 0.0, "onset_of_direct_absorption_at_10_per_μm_eV": 1.1, "direct_absorption_at_589_nm_per_μm": 24, "efficiency_of_an_ideal_solar_cell_0.5_μm_thick_by_direct_absorption_percent": 3.5}, "ground_state": {"method": "r²SCAN+rVV10", "program": "dft", "energy_above_hull_meV_per_atom": 8, "magnetic_order": "none"}, "notes_on_the_results": {"notes": ["Every transition is moved up by 0.08 eV, which without the coupling would make the least direct gap 0.74 eV, as in HSE06. The coupling narrows r²SCAN's least direct gap by 0.47 eV, to 0.18 eV, which the shift makes 0.27 eV. It narrows r²SCAN's band gap by 0.47 eV, and the same change turns the 0.74 eV in HSE06 into 0.27 eV.", "Up to 7 eV, the mean ε₂, smoothed by 0.1 eV, has peaks of 7.6 at 1.7 eV and 11 at 2.9 eV.", "Light of 589 nm lies above the direct gap, so the index there is the real part of a complex one, which we haven't tested and which can change fast with the wavelength. The mean index rises by 0.1897 from 656 to 486 nm, for an Abbe number of 10.3, which doesn't count, since the crystal absorbs at or near those wavelengths.", "Sunlight (AM1.5G) offers 69.0 mA/cm² above the band gap of 0.27 eV, of which a film 500 nm thick on a mirror, with no reflection at its front, absorbs 67.0. With only the radiative loss of a perfect absorber with that gap, a film's efficiency would be 3.5%.", "Without the coupling, by the same functional and shift, absorption would reach 1 per μm at 0.88 eV, which is 0.14 eV above its band gap of 0.74 eV; at 589 nm the absorption would be 27 per μm and the index 3.36; a film's efficiency would be 23.1%.", "HSE06's own gap with the coupling is 0.15 eV, where this spectrum takes 0.27."]}, "run_times": {"this_property": ["r²SCAN single point, 2 runs (12 atoms): 20 s (3×3×3 k-mesh) and 42 s (75 k-points) on 4 vCPUs (Intel Xeon).", "r²SCAN single point with band energies (12 atoms, 48 k-points, bands at 62 k-points): 24 s on 16 vCPUs (Intel Xeon).", "r²SCAN single point with band energies (12 atoms, 48 k-points, bands at 15 k-points): 28 s on 4 vCPUs (Intel Xeon).", "HSE06 single point with band energies (12 atoms, 32 k-points, bands at 6 k-points): 34 s on 32 vCPUs (Intel Xeon).", "r²SCAN+SOC single point with band energies (12 atoms, 32 k-points, with a search for the band edges over many further k-points): 15 s on 16 vCPUs (AMD EPYC).", "r²SCAN+SOC ground state and band symmetries (12 atoms, 4×4×4 k-mesh): 3.1 min on 16 vCPUs (Intel Xeon).", "r²SCAN+SOC single point with independent-particle optics (12 atoms, 135 k-points, 1,080-point k-mesh for the optics, 304 bands): 18 min on 16 vCPUs (Intel Xeon).", "r²SCAN single point with independent-particle optics (12 atoms, 135 k-points, 1,080-point k-mesh for the optics, 152 bands): 42 s on 16 vCPUs (AMD EPYC).", "r²SCAN single point with independent-particle optics (12 atoms, 75 k-points, 152 bands, k·p interpolation between the k-points): 2.0 min on 4 vCPUs (Intel Xeon).", "Together these used 6.4 vCPU-hours."]}}